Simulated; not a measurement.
{"formula": "VMo7", "space_group": "R-3m", "property": "relaxed structure and formation energy", "method": {"name": "r²SCAN", "program": "dft", "known_error": "On alloys and other crystals with few anions or none in our tests, it missed measured formation enthalpies by 0.05 eV per atom and volumes by 1.5% on average. Its competing phases and elements may have used any of our builds. Put on one zero, their energies agreed within 0.13 meV per atom in nine of ten, but about one magnetic run in fifty ended in another state."}, "notes": ["A learned potential took the relaxation's first steps, and DFT finished it. No distortion of lower symmetry was looked for, except any that an order of spins or orbitals brings, so the crystal may be unstable against one.", "The hull is built from a list of measured and predicted phases of these elements, in the same method. Most of those were relaxed by a learned potential and then loosely by DFT, which in a few left the potential's cell as it was.", "In our tests the cohesive energies of 22 transition metals missed by 0.4 eV per atom on average, and a compound carries its elements' errors in proportion.", "The states at the Fermi level are averaged over about 0.1 eV.", "A label such as Mo1 counts that element's sites, in the structure's order.", "The formation energy is relative to bcc V and bcc Mo."], "structure": {"cell": {"a": 8.848, "c": 10.847}, "sites": [["V", "6c", 0, 0, 0.1248], ["Mo", "6c", 0, 0, 0.3742], ["Mo", "18h", 0.1659, 0.8341, 0.2081], ["Mo", "18h", 0.1657, 0.8343, 0.958]], "relaxed_in": "r²SCAN", "before_relaxation": {"source": "a calculated one from the Alexandria database", "space_group": "R-3m", "cell": {"a": 8.894, "c": 10.915}, "sites": [["V", "6c", 0, 0, 0.1248], ["Mo", "6c", 0, 0, 0.3742], ["Mo", "18h", 0.1657, 0.8343, 0.208], ["Mo", "18h", 0.1655, 0.8345, 0.9579]]}}, "values": {"formation_energy_eV_per_atom": -0.058, "energy_above_hull_meV_per_atom": 1, "cohesive_energy_eV_per_atom": 5.57, "band_gap_eV": 0.0, "states_at_fermi_level_per_eV_per_atom": 0.49, "unenhanced_sommerfeld_coefficient_mJ_per_K2_per_mol_of_atoms": 1.15, "density_g_per_cm3": 9.79, "volume_Å3_per_atom": 15.32, "magnetic_order": "none", "dimensions_of_bonding": 3, "is_polar": false, "nearest_neighbours_Å": {"V–Mo": 2.69}, "neighbours": {"V": "13 Mo (7 at 2.69 to 2.70 and 6 at 3.12 to 3.14 Å) and 1 V at 2.71 Å", "Mo1": "1 V at 2.70 Å and 13 Mo (7 at 2.72 to 2.73 and 6 at 3.12 to 3.14 Å)", "Mo2": "1 V at 2.70 Å and 13 Mo (7 at 2.71 to 2.72 and 6 at 3.11 to 3.14 Å)", "Mo3": "3 V (1 at 2.69, 1 at 3.12 and 1 at 3.14 Å) and 11 Mo (7 at 2.70 to 2.72 and 4 at 3.11 to 3.14 Å)"}, "lowest_mixture_of_other_formulas": [{"formula": "VMo5", "space_group": "Cmmm", "share_of_atoms": 0.5, "formation_energy_eV_per_atom": -0.078, "structure_is_from": "Alexandria"}, {"formula": "VMo11", "space_group": "Immm", "share_of_atoms": 0.5, "formation_energy_eV_per_atom": -0.041, "structure_is_by_analogy": true}], "energy_above_that_mixture_meV_per_atom": 1}, "notes_on_the_results": {"notes": ["Another structure of this formula, one from OQMD in space group P4/mmm, is level with the crystal, and has nearly the same volume.", "No lower state came from starting with parallel or opposed spins."]}, "run_times": {"relaxation_and_ground_state": ["The learned potential PET-OMat, first guess at the structure, which DFT may not use (16 atoms): 17 s on 4 vCPUs (Intel Xeon).", "r²SCAN single point, 6 runs (16 atoms): from 8 s (128 k-points, light settings) to 23 s (128 k-points, spin-polarised, light settings) on 4 vCPUs (AMD EPYC), summing to 96 s.", "r²SCAN single point, 4 runs: from 9 s (32 atoms, 4×4×4 k-mesh, spin-polarised, light settings) to 18 s (32 atoms, 64 k-points, spin-polarised, light settings) on 16 vCPUs (AMD EPYC), summing to 48 s.", "r²SCAN relaxation (16 atoms, 196 k-points, 4 steps): 7 s on 16 vCPUs (Intel Xeon).", "r²SCAN single point with band energies (16 atoms, 196 k-points, bands at 98 k-points): 22 s on 16 vCPUs (Intel Xeon).", "Together these used 28 vCPU-minutes."]}}